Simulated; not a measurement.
{"formula": "ScPO4", "space_group": "I4_1/amd", "property": "electronic permittivity and Born charges", "method": {"name": "HSE06 perturbation theory, with the ions held, on the structure from r²SCAN", "program": "dft", "known_error": "In our tests of HSE06 on 19 crystals without moments, the electronic permittivity was typically 2% from the measured one, and at worst 35% too low."}, "notes": ["The indices and the reflectance, at normal incidence, hold well below the gap and above the vibrations, and the polarisability is by Clausius and Mossotti's relation. A single permittivity is a mean over directions, and the single index and the reflectance follow from the mean electronic permittivity. The principal indices are listed lowest first, and the birefringence is their spread.", "Tensors have x along a and y in the plane of a and b, and a Born tensor is that of the atom at its site's listed position, with a row for each direction of the field.", "The structure's stability wasn't tested in HSE06.", "The remaining notes are on the crystal's structure and ground state.", "The gap in r²SCAN is typically 20 to 30% too narrow, by our tests."], "values": {"electronic_permittivity": 3.34, "refractive_index": 1.83, "principal_refractive_indices": [1.787, 1.787, 1.904], "birefringence": 0.117, "reflectance_below_the_gap": 0.086, "electronic_polarisability_Å3_per_formula_unit": 6.58, "electronic_permittivity_tensor": [[3.19, 0, 0], [0, 3.19, 0], [0, 0, 3.63]], "born_charges_e": [{"site": "Sc", "mean": 3.96, "tensor": [[3.87, 0, 0], [0, 3.87, 0], [0, 0, 4.14]]}, {"site": "P", "mean": 3.84, "tensor": [[3.47, 0, 0], [0, 3.47, 0], [0, 0, 4.59]]}, {"site": "O", "mean": -1.95, "tensor": [[-1.06, 0, 0], [0, -2.61, -0.56], [0, -0.44, -2.18]]}]}, "structure": {"origin_choice": 2, "cell": {"a": 6.591, "c": 5.793}, "sites": [["Sc", "4a", 0, 0.75, 0.125], ["P", "4b", 0, 0.25, 0.375], ["O", "16h", 0, 0.0698, 0.2066]], "relaxed_in": "r²SCAN", "starting_structure": "a measured one from the Crystallography Open Database"}, "ground_state": {"method": "r²SCAN", "program": "dft", "energy_above_hull_meV_per_atom": 0, "magnetic_order": "none"}, "run_times": {"this_property": ["HSE06 single point (12 atoms, 3×3×3 k-mesh): 5 s on 16 vCPUs (AMD EPYC).", "HSE06 DFPT permittivity and Born charges with their ground state (12 atoms, 3×3×3 k-mesh, 4×4×4 k-mesh for the field's response in a reduced basis, 3×3×3 k-mesh for the exact exchange in that response): 5.7 min on 16 vCPUs (AMD EPYC).", "Together these used 93 vCPU-minutes."]}}